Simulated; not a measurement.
{"material": "amorphous SiO₂/largely crystalline HfO₂ with an oxide layer of In, at 10.9×10¹⁴ cations/cm²", "family": "thinner and thicker dipole layers between amorphous silica and largely crystalline hafnia", "design": {"dopant": "In", "codopant": null, "share": 50, "cations": 12}, "added_cations_1e14_per_cm2": {"In": 10.88}, "method": "Learned potentials made this structure. NEP89 quenched the two films, and PET-MAD relaxed them, and then, with every mass set to 25 u, melted the middle of the stack at 5000 K, held it at 3200 K for 4.5 ps, cooled it to 1400 K in 9 ps and then to 100 K, and relaxed it. r²SCAN at 500 eV (PAW, Γ point, dipole correction) then relaxed it for up to 12 steps, towards 0.12 eV/Å. Atoms tagged 0 stayed where the potentials put them, and those tagged 2 moved as one body. The undoped stacks' and crystalline oxides' values were calculated beforehand in the DFT code, with the same PAW files. A threshold shift is the vacuum step of a blank, which is the same stack with a layer of HfO₂, less this stack's. The blank's layer has as many cations as this one. What HSE06 adds to the blank is taken from a blank with eight. No cell was tested for whether bonds still join the silica to the hafnia.", "check_against_measurements": "At this dose the method failed its check. With La, Al and Y, mean shifts from the blank were 0.37 V off, where predicting no shift gives 0.29, though the three came out in the measured order. From the stack with no layer, which wasn't the check's zero, they were 0.20 V off. The measured values were interpolated or scaled from other doses, and the other elements and quantities are unchecked at this one. No measured shift was compared for In.", "limits": "There is no silicon channel, gate metal or fixed charge, and the layer was put at the interface by hand. The potentials have no explicit long-range electrostatics. PET-MAD's energies favour large dipoles more than r²SCAN's do, so it probably exaggerates differences between layers. The slab's free faces can set its gap. The melt's height is fixed by an assumed volume for each oxide, which the added thickness mostly repeats.", "note": "This is one small glass. Its step scatters from glass to glass by 0.6 to 1.2 V, depending on the layer, so only the mean of many is a prediction. A state's shares are as the DFT code divides it among the atoms, and another division would give other shares.", "zero_of_the_shifts": "The blank only adds HfO₂ to HfO₂, which should shift nothing, yet its vacuum step lies 0.41 ± 0.05 V from that of the stack with no layer, for an unknown cause. So the zero of these shifts is unsure by about that much, and those from the blank were mostly more negative than the measured ones. This layer's mean shift is negative from the blank and positive from the stack with no layer, so the calculation doesn't show which way it moves a threshold.", "threshold_shift_of_all_cells_V": {"mean": -0.212, "standard_error": 0.07, "cells": 126, "mean_from_the_stack_with_no_layer": 0.197}, "r2SCAN": {"vacuum_step_hafnia_less_silica_eV": -0.074, "slab_gap_eV": 2.339, "highest_filled_state_shares": {"O": 0.94, "Si": 0.0, "Hf": 0.04, "In": 0.01}, "lowest_empty_state_shares": {"O": 0.56, "Si": 0.06, "Hf": 0.01, "In": 0.37}, "threshold_shift_V": -1.682, "largest_force_left_eV_per_angstrom": 1.361, "dopants": {"In": {"effective_coordination_number": 5.02, "oxygen_bond_angstrom": 2.137, "share_of_its_oxygens_on_Si": 0.42, "share_of_its_oxygens_on_Hf": 0.48}}, "Si_O_Si_bridges": 39, "oxygens_on_one_Si": 17, "O_O_bonds": 0}, "structure_from_the_learned_potentials": {"cell_angstrom": [10.5, 10.5, 30.0], "elements": "O O O O O O O O O Si O O Si Si O Si Si Si O O O O O O O Si O O O O O Si O O O O O O O O O O Si Si Si O Si O O O Si O O O Si Si O O Si Si Si O Si O Si Si O O Si O Si Si O Hf O O Hf Hf Hf O O Hf Hf O O O O Hf O O O O Hf Hf Hf Hf Hf O O O O Hf Hf O O O Hf O Hf O O O Hf Hf O O Hf O O Hf O Hf O O O Hf Hf O O O O O O Hf O O O O O O O O O O In In In In O O In O O In O O O In O In In O O In In O O O In O O O O O", "tags": "011011101101010001010010001001110010000111001101111111010001000001001111211122121221111211221111112221122222122211212222221212211111221222121111111111111111111111111111111111", "positions_angstrom": [[2.528, 2.356, 7.644], [0.126, 7.408, 10.243], [9.862, 0.677, 10.381], [9.384, 2.866, 5.371], [6.294, 4.498, 12.067], [1.271, 9.555, 9.539], [10.472, 3.327, 16.779], [5.701, 1.542, 8.03], [5.811, 2.125, 10.786], [1.581, 7.935, 9.744], [9.777, 0.232, 5.641], [7.145, 7.642, 9.985], [1.121, 2.605, 8.418], [10.118, 4.538, 15.744], [4.651, 5.591, 5.102], [5.046, 5.304, 8.256], [5.757, 1.38, 6.417], [10.322, 10.16, 9.351], [10.267, 6.33, 7.457], [1.212, 2.885, 12.463], [6.161, 8.542, 7.759], [0.676, 4.146, 8.262], [4.972, 7.218, 12.283], [8.3, 8.687, 6.09], [2.06, 7.514, 8.242], [2.782, 2.344, 6.026], [3.327, 9.149, 12.692], [6.246, 7.569, 5.316], [6.214, 5.723, 7.224], [8.099, 0.655, 12.682], [2.679, 7.564, 10.815], [9.844, 6.156, 10.971], [2.756, 3.814, 5.338], [6.211, 10.37, 5.942], [7.829, 2.488, 9.323], [10.495, 1.789, 7.577], [9.468, 9.701, 8.096], [2.093, 6.323, 5.933], [4.251, 1.66, 5.804], [4.812, 8.929, 10.229], [1.593, 2.346, 9.958], [7.172, 9.762, 17.42], [6.706, 8.83, 6.262], [8.045, 3.649, 5.958], [4.003, 8.233, 11.517], [5.764, 2.588, 13.418], [3.29, 5.213, 5.92], [2.718, 0.919, 11.942], [0.088, 5.897, 16.505], [4.866, 6.606, 9.18], [5.297, 3.184, 11.949], [5.553, 4.008, 9.078], [0.492, 5.274, 11.733], [8.724, 6.45, 12.07], [1.117, 7.121, 6.971], [0.17, 4.063, 12.753], [1.428, 1.684, 5.377], [7.371, 4.934, 5.13], [9.78, 4.975, 8.223], [2.338, 2.384, 11.432], [6.162, 5.963, 5.619], [6.855, 2.518, 5.981], [9.676, 9.382, 6.525], [8.59, 4.231, 7.398], [10.389, 1.69, 5.945], [5.778, 8.002, 9.25], [3.717, 4.89, 7.45], [0.492, 8.458, 6.28], [7.19, 8.913, 16.04], [9.252, 5.275, 9.716], [6.233, 2.534, 9.22], [2.276, 10.352, 13.117], [3.498, 9.06, 24.898], [5.084, 1.688, 17.474], [8.958, 3.014, 19.092], [6.82, 5.741, 17.883], [1.749, 2.66, 24.468], [1.749, 7.908, 24.466], [0.047, 4.24, 19.658], [7.001, 6.619, 24.835], [1.566, 5.664, 19.104], [3.498, 5.244, 23.368], [5.249, 7.908, 24.467], [3.45, 0.257, 21.151], [9.153, 3.47, 12.46], [5.257, 3.277, 19.198], [3.438, 2.741, 20.919], [0.002, 10.495, 23.367], [1.96, 8.347, 19.207], [6.946, 2.604, 17.513], [10.497, 3.81, 24.892], [5.248, 9.375, 23.078], [1.692, 1.622, 20.784], [5.291, 1.881, 20.832], [5.138, 6.884, 20.698], [10.47, 9.375, 19.34], [7.139, 4.119, 19.09], [6.94, 5.491, 20.964], [10.5, 6.621, 24.834], [3.5, 1.37, 24.84], [1.75, 4.124, 23.076], [7.011, 9.555, 19.486], [3.509, 9.633, 19.474], [8.751, 9.379, 23.074], [1.751, 1.397, 22.886], [8.752, 6.65, 22.88], [8.749, 2.658, 24.461], [10.5, 9.062, 24.892], [8.806, 1.609, 20.765], [6.996, 3.808, 24.887], [5.246, 1.396, 22.88], [7.0, 1.369, 24.831], [8.616, 6.887, 20.789], [1.843, 6.925, 20.792], [5.249, 6.647, 22.883], [4.379, 5.996, 18.972], [5.247, 2.658, 24.461], [8.748, 4.127, 23.073], [8.754, 1.399, 22.878], [10.498, 5.244, 23.366], [1.752, 6.646, 22.883], [6.999, 10.492, 23.365], [10.488, 0.676, 16.384], [3.499, 3.811, 24.894], [0.672, 10.115, 13.102], [6.998, 5.244, 23.366], [3.499, 10.493, 23.372], [0.05, 5.474, 21.271], [5.36, 0.598, 19.253], [10.47, 8.328, 17.606], [3.438, 5.528, 21.257], [10.497, 2.795, 21.112], [1.752, 9.372, 23.074], [8.75, 7.911, 24.463], [7.066, 0.27, 21.194], [3.499, 6.619, 24.838], [10.499, 1.369, 24.838], [5.246, 4.125, 23.072], [5.229, 8.458, 19.04], [7.0, 9.06, 24.891], [7.107, 2.805, 20.838], [2.68, 0.221, 14.64], [9.002, 5.566, 19.204], [6.878, 8.045, 20.976], [5.218, 6.943, 17.307], [8.857, 1.84, 17.12], [1.682, 1.66, 17.236], [3.877, 9.546, 15.762], [10.49, 0.221, 21.239], [5.624, 8.436, 15.761], [3.348, 4.206, 19.319], [5.319, 0.778, 15.706], [7.886, 7.491, 15.96], [6.65, 0.824, 14.169], [10.496, 7.967, 20.819], [0.374, 4.424, 14.305], [3.328, 7.547, 16.502], [9.69, 0.334, 14.315], [8.561, 8.236, 19.222], [6.746, 6.517, 11.637], [7.628, 3.736, 13.926], [3.451, 2.808, 17.267], [7.869, 9.764, 14.843], [8.883, 6.808, 17.492], [1.594, 7.073, 17.417], [1.56, 2.969, 19.115], [1.526, 0.366, 19.158], [3.51, 0.052, 17.567], [8.413, 1.895, 11.153], [3.694, 3.324, 11.623], [8.319, 1.961, 14.992], [8.524, 4.713, 15.454], [3.564, 8.1, 21.041], [8.868, 0.337, 19.156]]}, "structure_after_r2SCAN": {"cell_angstrom": [10.5, 10.5, 30.0], "elements": "O O O O O O O O O Si O O Si Si O Si Si Si O O O O O O O Si O O O O O Si O O O O O O O O O O Si Si Si O Si O O O Si O O O Si Si O O Si Si Si O Si O Si Si O O Si O Si Si O Hf O O Hf Hf Hf O O Hf Hf O O O O Hf O O O O Hf Hf Hf Hf Hf O O O O Hf Hf O O O Hf O Hf O O O Hf Hf O O Hf O O Hf O Hf O O O Hf Hf O O O O O O Hf O O O O O O O O O O In In In In O O In O O In O O O In O In In O O In In O O O In O O O O O", "tags": "011011101101010001010010001001110010000111001101111111010001000001001111211122121221111211221111112221122222122211212222221212211111221222121111111111111111111111111111111111", "positions_angstrom": [[2.528, 2.356, 7.644], [0.16, 7.285, 10.251], [9.957, 0.822, 10.258], [9.384, 2.866, 5.371], [6.158, 4.377, 12.105], [1.235, 9.493, 9.575], [10.424, 2.247, 16.007], [5.701, 1.542, 8.03], [5.698, 2.074, 10.708], [1.572, 7.878, 9.751], [9.777, 0.232, 5.641], [7.119, 7.519, 9.997], [1.121, 2.605, 8.418], [10.051, 3.768, 15.57], [4.651, 5.591, 5.102], [5.046, 5.304, 8.256], [5.757, 1.38, 6.417], [10.337, 10.18, 9.337], [10.267, 6.33, 7.457], [1.074, 2.667, 12.451], [6.161, 8.542, 7.759], [0.676, 4.146, 8.262], [4.991, 7.157, 12.264], [8.3, 8.687, 6.09], [2.06, 7.514, 8.242], [2.782, 2.344, 6.026], [3.319, 9.043, 12.71], [6.246, 7.569, 5.316], [6.214, 5.723, 7.224], [7.844, 0.171, 12.143], [2.691, 7.526, 10.806], [9.826, 6.061, 10.952], [2.756, 3.814, 5.338], [6.211, 10.37, 5.942], [7.785, 2.53, 9.293], [10.495, 1.789, 7.577], [9.468, 9.701, 8.096], [2.093, 6.323, 5.933], [4.251, 1.66, 5.804], [4.837, 8.906, 10.249], [1.588, 2.328, 9.936], [6.919, 9.121, 16.781], [6.706, 8.83, 6.262], [8.045, 3.649, 5.958], [4.027, 8.152, 11.492], [5.596, 2.316, 13.302], [3.29, 5.213, 5.92], [2.596, 0.752, 11.868], [-0.076, 4.808, 16.79], [4.817, 6.621, 9.14], [5.174, 3.077, 11.912], [5.529, 4.024, 9.09], [0.41, 5.04, 11.619], [8.742, 6.406, 12.06], [1.117, 7.121, 6.971], [0.027, 3.866, 12.662], [1.428, 1.684, 5.377], [7.371, 4.934, 5.13], [9.78, 4.975, 8.223], [2.238, 2.256, 11.429], [6.162, 5.963, 5.619], [6.855, 2.518, 5.981], [9.676, 9.382, 6.525], [8.59, 4.231, 7.398], [10.389, 1.69, 5.945], [5.789, 7.965, 9.251], [3.717, 4.89, 7.45], [0.492, 8.458, 6.28], [6.944, 8.23, 15.422], [9.185, 5.258, 9.682], [6.194, 2.547, 9.206], [2.03, 10.134, 12.928], [3.161, 8.444, 24.33], [4.749, 1.016, 16.89], [8.691, 2.431, 18.419], [6.504, 5.088, 17.221], [1.412, 2.043, 23.9], [1.412, 7.292, 23.898], [-0.256, 3.717, 19.121], [6.664, 6.003, 24.267], [1.358, 5.145, 18.74], [3.161, 4.628, 22.8], [4.912, 7.291, 23.899], [3.084, -0.349, 20.561], [9.003, 3.279, 12.415], [4.924, 2.638, 18.598], [3.165, 2.119, 20.43], [-0.334, 9.878, 22.799], [1.625, 7.831, 18.67], [6.613, 1.937, 16.907], [10.16, 3.193, 24.324], [4.911, 8.758, 22.51], [1.371, 1.053, 20.181], [4.992, 1.26, 20.268], [4.861, 6.245, 20.158], [10.146, 8.768, 18.722], [6.827, 3.482, 18.486], [6.551, 4.891, 20.411], [10.163, 6.004, 24.266], [3.163, 0.753, 24.272], [1.413, 3.507, 22.508], [6.699, 8.938, 18.902], [3.254, 9.002, 18.916], [8.414, 8.762, 22.506], [1.414, 0.781, 22.318], [8.415, 6.033, 22.312], [8.412, 2.041, 23.893], [10.163, 8.445, 24.324], [8.506, 1.013, 20.197], [6.659, 3.192, 24.32], [4.909, 0.779, 22.312], [6.663, 0.752, 24.263], [8.293, 6.317, 20.249], [1.533, 6.413, 20.301], [4.912, 6.03, 22.315], [4.104, 5.374, 18.422], [4.91, 2.042, 23.894], [8.411, 3.51, 22.505], [8.418, 0.782, 22.31], [10.162, 4.627, 22.798], [1.415, 6.029, 22.315], [6.662, 9.876, 22.798], [10.015, -0.296, 15.862], [3.162, 3.194, 24.326], [0.506, 9.719, 12.628], [6.661, 4.627, 22.798], [3.162, 9.876, 22.804], [-0.31, 4.917, 20.732], [5.032, -0.037, 18.692], [10.164, 7.552, 17.054], [3.154, 4.945, 20.72], [10.142, 2.217, 20.534], [1.415, 8.756, 22.506], [8.413, 7.294, 23.895], [6.745, -0.329, 20.611], [3.162, 6.002, 24.27], [10.162, 0.752, 24.27], [4.91, 3.508, 22.504], [4.958, 7.817, 18.455], [6.663, 8.443, 24.323], [6.815, 2.21, 20.215], [2.187, -0.119, 14.518], [8.559, 4.944, 18.756], [6.563, 7.471, 20.421], [4.891, 6.323, 16.767], [8.54, 1.031, 16.66], [1.421, 0.721, 16.428], [3.636, 8.857, 15.14], [10.169, -0.378, 20.624], [5.393, 7.689, 15.2], [3.064, 3.63, 18.885], [4.971, 0.093, 15.065], [7.807, 6.894, 15.309], [6.366, 0.305, 13.621], [10.156, 7.403, 20.242], [0.226, 4.365, 14.175], [3.0, 6.903, 15.908], [9.344, -0.384, 13.849], [8.24, 7.633, 18.635], [6.761, 6.386, 11.682], [7.418, 3.265, 13.923], [3.102, 2.009, 16.667], [7.454, 9.078, 14.121], [8.546, 6.076, 16.948], [1.357, 6.419, 16.983], [1.3, 2.515, 18.676], [1.148, -0.145, 18.475], [3.279, -0.727, 16.983], [8.33, 1.764, 11.057], [3.568, 3.2, 11.634], [8.042, 1.318, 14.533], [8.441, 4.037, 15.453], [3.288, 7.51, 20.458], [8.517, -0.256, 18.561]]}, "run_times": ["melt and quench of 2 cells with the learned potential PET-MAD, 64 runs (174 atoms): 3,226 to 5,689 s each on 4 vCPUs (AMD EPYC, Intel Xeon).", "r²SCAN relaxation, 127 runs (174 atoms): 132 to 1,174 s each on 16 vCPUs (AMD EPYC, Intel Xeon).", "HSE06 single point, 4 runs (174 atoms): 539 to 1,012 s each on 16 vCPUs (AMD EPYC, Intel Xeon)."]}